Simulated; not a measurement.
{"formula": "Pd4Ag3Te", "space_group": "I4/mmm", "property": "plasma frequency and Fermi velocity", "method": {"name": "r²SCAN", "program": "The DFT code and BoltzTraP2 26.3.1", "known_error": "In our tests on 28 metals, its plasma frequencies missed the measured ones by 13% in the median and were mostly too high, most of all in the magnets Fe and FeSn, at 1.7 and 2.6 times the measured."}, "notes": ["BoltzTraP2 interpolated the bands from 338 irreducible k-points. The sums over the Fermi surface are at 300 K, without spin–orbit coupling. The plasma frequency is Drude's, unscreened. All electrons are taken to have one mean free path λ, which isn't calculated. Correlations that make electrons heavier are left out."], "structure": {"cell": {"a": 4.691, "c": 12.186}, "sites": [["Pd", "8g", 0, 0.5, 0.1223], ["Ag", "2a", 0, 0, 0], ["Ag", "4e", 0, 0, 0.2459], ["Te", "2b", 0, 0, 0.5]], "relaxed_in": "r²SCAN", "starting_structure": "a calculated one from the Alexandria database"}, "values": {"plasma_frequency_eV": 4.33, "rms_fermi_velocity_1e5_m_per_s": 5.49, "resistivity_times_mean_free_path_1e-16_ohm_m2": 15.6, "lowest_plasma_frequency_eV": 3.52, "highest_plasma_frequency_eV": 4.68, "resistivity_times_mean_free_path_along_best_axis_1e-16_ohm_m2": 13.8, "resistivity_times_mean_free_path_along_worst_axis_1e-16_ohm_m2": 21.3}, "ground_state": {"method": "r²SCAN", "program": "dft", "energy_above_hull_meV_per_atom": 39, "magnetic_order": "none"}, "notes_on_the_results": {"notes": ["The plasma frequency is 4.68 eV in the ab plane and 3.52 along c, with a root mean square of 4.33. On their own k-mesh, these sums have 0.40 states per eV and atom at the Fermi level.", "The resistivity times λ is 13.8 × 10⁻¹⁶ Ω m² in the ab plane and 21.3 along c, with a harmonic mean of 15.6."]}, "run_times": {"this_property": ["r²SCAN single point with band energies, 2 runs (8 atoms, 400 k-points): 15 s (bands at 65 k-points) and 19 s (bands at 153 k-points) on 4 vCPUs (AMD EPYC).", "r²SCAN single point with band energies, 3 runs (8 atoms, 400 k-points): from 14 s (bands at 338 k-points) to 17 s (bands at 320 k-points) on 16 vCPUs (AMD EPYC), summing to 46 s.", "BoltzTraP2, band interpolation and Boltzmann transport, 3 runs (8 atoms, 6 bands): from 6 s (65 irreducible k-points) to 8 s (153 irreducible k-points) on 4 vCPUs (AMD EPYC), summing to 20 s.", "Together these used 16 vCPU-minutes."]}}